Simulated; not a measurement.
{"formula": "Ca3NiZn", "space_group": "C2/m", "property": "optical response and colour of a metal", "method": {"name": "r²SCAN", "program": "dft", "known_error": "In our tests on 21 metals, its reflectance near 633 nm missed the measured one by 4 percentage points in the median, but by 19 to 28 in copper, TiN and AuAl₂, and in an earlier test by 38 in VN."}, "notes": ["The spectrum is that of independent particles, without local fields or spin–orbit coupling. The free electrons' damping isn't calculated, but taken as 0.1 eV. The transitions between bands are smeared by 0.1 eV, and their lifetimes, which would smooth peaks and dips, are left out.", "A reflectance is a flat surface's at normal incidence, and the colour is that of its mirror reflection in daylight. They and ε are means over polarisations. The film is free-standing and has that mean ε, and the sunlight is AM1.5G. The sphere is far smaller than the wavelength, and a value for a range is a mean over photon energy.", "The lowest plasmon is taken as the first energy at which ε₁ rises through zero with an ε₂ under 2, or under 5 if that zero is sharp. The strongest peak of energy loss can lie far higher. Over 8 eV ε₁ often grazes zero, so the plasmon can be many eV wide, and another zero could have counted. Its energy hasn't been tested against measurement."], "structure": {"cell": {"a": 10.259, "b": 6.441, "c": 8.946, "beta": 116.37}, "sites": [["Ca", "4i", 0.0242, 0, 0.2323], ["Ca", "4i", 0.2914, 0, 0.6722], ["Ca", "4i", 0.3113, 0, 0.1299], ["Ni", "4g", 0, 0.3227, 0], ["Zn", "4h", 0, 0.3077, 0.5]], "relaxed_in": "r²SCAN", "starting_structure": "a calculated one from the Alexandria database"}, "values": {"unscreened_plasma_energy_of_free_electrons_eV": 3.4, "least_unscreened_plasma_energy_over_polarisations_eV": 2.3, "polarisation_of_plasmon_and_onset": "in the direction in which the crystal conducts best", "lowest_plasmon_eV": 10.31, "interband_onset_eV": null, "reflectance_percent": {"450 nm": 55, "550 nm": 61, "633 nm": 63, "650 nm": 64}, "permittivity_at_633_nm": {"ε1": -8.1, "ε2": 10}, "interband_ε2": {"0.5 eV": 68, "0.75 eV": 33, "1 eV": 32, "1.25 eV": 26, "1.5 eV": 17, "2 eV": 10, "3 eV": 5.6, "5 eV": 2.6}, "plasmonic_quality_−ε1/ε2_at_633_nm": 0.79, "colour_CIELAB": {"L*": 82, "a*": 0, "b*": 5, "C*": 5}, "sunlight_absorbed_by_an_opaque_piece_percent": 34, "daylight_through_a_10_nm_film_percent": 41, "width_of_hyperbolic_range_eV": 0.0, "absorption_of_a_small_sphere_in_water_um2_per_um3": {"400 to 700 nm": 32, "700 to 1350 nm": 5.5}, "mean_interband_ε2_from_800_to_2500_nm": 32}, "ground_state": {"method": "r²SCAN", "program": "dft", "energy_above_hull_meV_per_atom": 61, "magnetic_order": "none"}, "notes_on_the_results": {"notes": ["The free electrons' plasma energy is 3.40 eV (4.4 along b, 3.2 at 6° from c and 2.3 nearly perpendicular to the bc plane). The plasmon is given for light polarised in the direction in which the crystal conducts best. With the transitions between bands, the lowest plasmon lies at 10.31 eV, where that polarisation's ε₁ rises through zero and ε₂, with the free electrons' part, is 0.54.", "For light polarised in the direction in which the crystal conducts best, the ε₂ of the transitions between bands is already over 1 at 0.3 eV, the lowest energy that is looked at, so no onset is given. A clear window, in which it stays under 1 just above the plasmon, is looked for only where the plasmon lies under 5 eV.", "At 633 nm, depending on the polarisation, the reflectance runs from 57 to 66%, a contrast of 9 points.", "Between 0.5 and 5 eV, a small sphere of it in water absorbs with its most prominent peak at 4.02 eV, where its cross-section for each volume is 122 μm² per μm³ and ε is −2.0 + 2.2i for the polarisation that absorbs most. The sphere's plasmon needs ε₁ near −3.5 and a small ε₂.", "From 0.34 eV to 1.06 eV, ε₁ is negative for one polarisation and positive for another. But to count as hyperbolic it has to be larger in size than ε₂ in both, and no such range is 0.05 eV wide. Within that stretch it comes nearest at 0.84 eV, where ε is −47 + 30i along b and 15 + 39i nearly perpendicular to the bc plane."]}, "run_times": {"this_property": ["r²SCAN single point with independent-particle optics (10 atoms, 245 k-points, 175 bands, k·p interpolation between the k-points): 72 s on 16 vCPUs (AMD EPYC)."]}}